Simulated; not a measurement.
{"material": "amorphous Hf₆₉Sc₃₁ oxynitride with 23% N", "nominal_atomic_percent": {"Hf": 25.99, "N": 14.34, "O": 47.99, "Sc": 11.68}, "how_its_cells_were_made": "The learned potential PET-MAD-S 1.6 cooled 6 melts of about 100 atoms (starting temperature 4200 to 4500 K) at 93 to 98 K/ps, with its pressure corrected to DFT's, to 45% of their starting temperature, and then to 300 K in a few ps. VASP, in r²SCAN+rVV10 without spin, then relaxed each glass's atoms and volume at 0 K. Springs kept the hot anions from pairing. So fast a quench leaves more disorder than a real glass has, and the composition may really crystallise or unmix.", "cells": 6, "density": {"method": "The volume that VASP's r²SCAN+rVV10 gave after the learned potential's quench.", "known_error": "It was 4% from the measured density (root mean square) in 45 oxide glasses and dense films.", "g_per_cm3": 8.14}, "thermal_conductivity": {"method": "Calculated by the harmonic theory of Allen and Feldman, in r²SCAN+rVV10 without spin, by our plane-wave PAW DFT code. That relaxed each cell's atoms again at its volume, to 0.003 eV/Å, and found its force constants by perturbation theory, at 500 eV and Γ. They were interpolated to 4×4×4 wavevectors, with the long-ranged forces of the Born charges. A mode's diffusivity sums its couplings to the others by the heat flux, and we gave that sum's delta function a Gaussian's standard deviation of 1.1 to 1.2 meV, which is four spacings of the lower half of the modes. The modes have Bose–Einstein statistics, and the structure is frozen at every temperature. Anharmonicity, the long free paths of sound waves, any electrons' heat and a film's interfaces are left out.", "known_error": "It usually reads low, and it failed its check on films. For about 55 bulk oxide glasses at room temperature, it gave a median 0.8 of the measured value, and 0.65 to 1.1 for eight in ten. About a quarter of those were measured as diffusivities, which we multiplied by our own heat capacities. For 19 oxide and nitride films the median was 0.8 too, but that range was 0.5 to 1.6, and it predicted the changes between one laboratory's films no better than assuming none. In–Zn and In–Ga–Zn oxides read 0.45 to 0.75, and no oxide of Hf or Zr could be checked. Other temperatures are nearly unchecked, and the cold values can be much lower still, as Si₃N₄'s was at 100 K.", "numerical_tests": "In tests on three to fourteen oxide cells each, other k-points, a higher cutoff or HSE06 moved the value at 300 K by under 2%. Twice the atoms moved Al₂O₃'s by 2%, and SiO₂'s by −1 ± 8%. VASP's force constants, with our own sum, agreed within 3% in two cells.", "cautions": ["Some of these results are doubtful; see the notes after them."], "at_300_k_w_per_m_k": 0.836, "its_standard_error_over_the_cells": 0.02, "by_cell_at_300_k_w_per_m_k": {"1": 0.814, "2": 0.893, "3": 0.86, "4": 0.768, "5": 0.853, "6": 0.826}, "thermal_diffusivity_at_300_k_mm2_per_s": 0.333, "by_temperature_w_per_m_k": {"100 K": 0.401, "150 K": 0.561, "200 K": 0.684, "250 K": 0.772, "300 K": 0.836, "400 K": 0.915, "500 K": 0.959, "600 K": 0.985}, "notes_on_the_results": {"cautions": ["In cell 2, some interpolated modes away from Γ are imaginary, and are left out."]}}, "minimum_thermal_conductivity": {"method": "Cahill and Pohl's formula, for comparison, with the speeds of sound from Voigt's averages of VASP's r²SCAN+rVV10 elastic constants. For those a learned potential proposed how the ions follow a strain.", "known_error": "For about 75 oxides and nitrides, the value at 300 K was a median 1.0 times the measured one, and 0.7 to 1.6 for eight in ten. Such cells' Young's moduli average about a fifth under the measured ones, so the speeds are probably a tenth low.", "longitudinal_and_transverse_speeds_km_per_s": [5.08, 2.67], "at_300_k_w_per_m_k": 0.96, "at_high_temperature_w_per_m_k": 1.1}, "thermodynamics": {"method": "Our harmonic sums over the same r²SCAN+rVV10 modes of our DFT code, at constant volume.", "known_error": "They weren't checked against measurements. They leave out anharmonicity, expansion, the glass transition and the configurational entropy.", "heat_capacity_j_per_g_k": {"100 K": 0.127, "150 K": 0.191, "200 K": 0.242, "250 K": 0.281, "300 K": 0.308, "400 K": 0.344, "500 K": 0.364, "600 K": 0.376}, "vibrational_entropy_at_300_k_j_per_k_and_mole_of_atoms": 19.9, "zero_point_energy_mev_per_atom": 67.7}, "vibrations": {"method": "Our sums over the same harmonic r²SCAN+rVV10 modes and Allen–Feldman diffusivities of our DFT code, with the cells pooled. A participation ratio is 1 where all atoms share a mode's energy equally.", "known_error": "They weren't checked against measurements. In four cells of various glasses, VASP's wavenumbers agreed within about 5 cm⁻¹ (root mean square). So small a cell describes the lowest band poorly, and overstates a localised mode's participation ratio.", "columns": ["per cent of the modes", "their mean diffusivity in mm²/s", "per cent of the conductivity at 300 K", "their mean participation ratio at Γ", "per cent of the infrared intensity at Γ, by the Born charges of every cell"], "by_wavenumber_per_cm": {"0 to 50": [1.6, 0.865, 5.4, 0.17, 0.1], "50 to 100": [7.8, 0.469, 14.3, 0.22, 0.8], "100 to 150": [10.1, 0.375, 14.6, 0.25, 1.4], "150 to 200": [8.5, 0.34, 10.9, 0.32, 3.2], "200 to 250": [7.7, 0.285, 7.9, 0.35, 6.1], "250 to 300": [7.5, 0.285, 7.3, 0.34, 9.8], "300 to 350": [7.0, 0.277, 6.3, 0.34, 13.0], "350 to 400": [7.4, 0.301, 6.8, 0.35, 18.2], "400 to 450": [7.3, 0.319, 6.6, 0.35, 12.5], "450 to 500": [7.4, 0.3, 5.8, 0.33, 11.6], "500 to 550": [6.7, 0.272, 4.4, 0.3, 7.9], "550 to 600": [5.5, 0.274, 3.3, 0.29, 5.4], "600 to 650": [4.3, 0.273, 2.3, 0.28, 3.5], "650 to 700": [3.4, 0.279, 1.7, 0.26, 2.1], "700 to 750": [3.6, 0.263, 1.5, 0.2, 1.8], "750 to 800": [2.7, 0.174, 0.7, 0.13, 1.6], "800 to 850": [1.3, 0.084, 0.1, 0.07, 0.6], "850 to 900": [0.2, 0.044, 0.0, 0.03, 0.2]}}, "dielectric_response": {"method": "Perturbation theory in r²SCAN+rVV10 by our DFT code, on a shifted 2×2×2 mesh, with the ions' part from the harmonic modes at Γ. One soft mode can dominate that part in a cell, so these are medians over every cell.", "known_error": "These weren't themselves checked against measurements. In 356 oxide cells both constants were a median 2% above those of a method in VASP, whose static constant erred by about 25% against measured oxides. That one was 1.6 to 1.8 times too high for five of nine films with much La or Zr, and only 0.4 to 0.6 of the four highest measured constants, those of Nb₂O₅, SrTa₂O₆, LaLuO₃ and a bismuth borate.", "electronic_dielectric_constant": 5.12, "static_dielectric_constant": 23.1, "mean_born_charges_e": {"Hf": 4.87, "N": -3.2, "O": -2.62, "Sc": 3.81}}, "run_times": ["r²SCAN+rVV10 relaxation, perturbation theory with a field and Allen–Feldman sums in our DFT code, 6 runs (98 to 101 atoms): 776 to 897 s each on 16 vCPUs (AMD EPYC)."]}